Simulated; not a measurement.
{"title": "A matched pair for the selective deposition of Al₂O₃: AlMe₂(OiPr), with no inhibitor, on TiN(100) and on SiO₂", "precursor": "AlMe₂(OiPr) [isopropoxodimethylaluminium]", "series": ["Selective deposition: AlMe₂(OiPr) [isopropoxodimethylaluminium], with no inhibitor, on two surfaces. The first is each member in turn, and the second is amorphous SiO₂ with 4.1 OH per nm²", "Selective deposition: each precursor, with no inhibitor, on two surfaces. The first is bare TiN(100), and the second is amorphous SiO₂ with 4.1 OH per nm²"], "method": "Plane-wave PAW DFT, on periodic slabs. Learned potentials quenched any glass and proposed the poses and paths, and r²SCAN+rVV10 refined the lowest, so it gives the structures, bond lengths and charges. The other functionals' energies are single points on those structures, with hybrids only where the slab has a gap. A lower pose or path may exist, and only a few sorts of first reaction were searched.", "known_errors": "Such calculations failed our test of whether they predict a measured selectivity. A kinetic rule, which we fixed beforehand, turned their energies into a call of growth on one surface, on the other, or with no selectivity. It was right for 22 of 50 published cases (44%), where always saying “no selectivity” is right for 25. Of the 25 selective cases it got 6 and had 3 backwards, and it called 9 of the other 25 selective. Where all the functionals agreed it was right for 19 of 38. On 24 further cases it got 11, as does that same guess. This tests the slabs, the energies and that rule together, and says nothing of any one energy's accuracy. The simpler comparisons of rates that are given here weren't tested themselves, and neither they nor the methods' agreement should be read as a forecast of whether or where a film grows. Each surface is one small, ideal patch, which is taken to stay as it is. A rate is that of the most reactive site that was found, however scarce, so a face with few such sites can seem as reactive as one with many. Steps, grain boundaries, dirt, later reactions, the precursor's decomposition in the gas and the growth of nuclei are left out, so a ratio of first steps' rates isn't a film's selectivity. This method's transition states missed our check against measurements: r²SCAN+rVV10 put 18 of 19, mostly of small molecules on silicon and metals, lower against the gas than experiments do, and was off by 0.38 eV on average (76% of their mean size, or 3.7 decades in a rate at 250 °C), and rev-vdW-DF2 by 0.30 eV (59%). A second check judged r²SCAN+rVV10's mean errors by pass marks that we fixed beforehand. Its measurements are mostly of small molecules, and its desorptions mostly of weakly bound ones, near 200 K. The 55 free-energy barriers to desorption from metals were 22% off, mostly too high, which passes, but is no better than guessing one value for all (rev-vdW-DF2 was 30% off, mostly too low, and misses). Without Au and Ag r²SCAN+rVV10's error is 32%, which would miss. The 31 on bare oxides and graphite were 18% off, which passes (rev-vdW-DF2 was 29% off, and misses). The 20 prefactors of desorption were 1.5 decades off, mostly too high, which only just passes, but is no better than guessing one value for all. The 16 free-energy barriers to a first reaction on metals were 26% off, mostly too low, which misses (rev-vdW-DF2 was 26% off, mostly too low, and misses). The 14 free-energy barriers to a layer's decomposition on metals were 51% off, mostly too high, which misses, and is no better than guessing one value for all (rev-vdW-DF2 was 50% off, and misses). The worst was four times too high, in a perfect layer that left its fragments no free site, and 3 more layers gave no value. The 10 chances that a precursor reacts at a collision were 4.2 decades off, too high in 8, which misses, and is no better than guessing one value for all (rev-vdW-DF2 was 4.0 decades off, too high in 8, and misses). About half of those references are our estimates from the dose that saturates a face, whereas the calculation is for its best site. The 12 chances that H₂ or CH₄ reacts at a collision with a metal were 1.6 decades off, too high in 12, which passes (rev-vdW-DF2 was 1.0 decades off, too high in 10, and passes). The 43 full layers' densities were 27% off, which misses. On metals the outcome was right for 42 of 43 molecules that react on heating, and 18 of 27 that leave whole, which misses. Another 5 of its slowest cases hadn't ended. No rate was checked for a precursor of Mo, Ru or Hf, on a native oxide, or for any precursor on a layer. The SiO₂ slab isn't in its lowest form. The values here count from the slab as it was prepared, unless they say otherwise.", "definitions": "Energies are electronic ones, in eV, with no zero-point term. A binding energy, a top and a reaction energy count from the surface and the molecule apart, and are negative where they lie lower. A reaction's top is its highest saddle, or what stands in for one, and its products may lie higher still. Its barrier is that top above the whole molecule's bound state, as it's given. No barrier was searched between that state and the gas or a path's start, so the desorption barrier is taken as the binding's size. A reaction's values are those of the site where its path was followed, and its product may lie lower at another. A table of the fastest reaction's rates takes each method's own fastest at each temperature. A star marks what is bound to the surface, and ·H a molecule or ligand that has taken up a hydrogen.", "rates": {"about": "Rates are by transition-state theory, from each named method's energies on r²SCAN+rVV10's structures, with a value for each temperature. The spread is the range of the methods' logarithms. rev-vdW-DF2 and optB88-vdW are close kin, so their agreement shows little. Gases are ideal, with their translation, rigid rotation, symmetry number and spin. Calculated vibrations are r²SCAN+rVV10's harmonic ones, of the whole molecule and of the surface's light atoms that it engages. A small imaginary one counts as real, and any under 50 cm⁻¹ is raised to that. Estimated vibrations come from a rule of ours, which turns a gas's rigid motions into soft vibrations and is fitted to calculated ones, so their prefactors are only typical ones. On 919 calculated states, most of them outside that fit, it misses the free energy's thermal part by 12% on average (about 13-fold in a rate at 280 °C), and by far more with bulky ligands, so it's shifted to match a like calculated state where there is one. Every site is taken to cover 0.2 nm², to match the calculated one, to ignore its neighbours and to trap each molecule that strikes it while it's empty. Desorption follows from that by detailed balance. “At once” marks a constant over kT/h, about 10¹³ s⁻¹, where this theory fails and no spread is given. A reaction's rate is how fast an unreacted site is converted for good, if that were its only reaction. A product can fall back until its by-product leaves, or until a further step uses it up, which is assumed to take a second. Only the time that a site spends unreacted is counted, so a rate can exceed that step's. A reaction with no barrier, whose product lies below the bound molecule, is taken straight from the gas, with no wait as that molecule, so its rate is an upper limit. An H atom that splits off an arriving molecule on a metal is assumed not to return. The rate includes the wait for a molecule, so it can't exceed the collisions, and methods that all reach that limit may still differ on the barrier. Tunnelling, other conformers and a weakly bound molecule's free gliding are left out, so the spread isn't the whole error. These are single steps on an ideal face, and not rates of growth.", "celsius": [150, 250, 350], "pressures_Pa": {"precursor": 10}}, "surfaces": {"TiN(100)": {"is": "bare TiN(100)", "work_function_eV": {"r²SCAN+rVV10": 2.79}}, "SiO₂": {"is": "amorphous SiO₂ with 4.1 OH per nm²", "note": "This is one patch of 1.5 nm² of one glass, whose sites differ from each other and from other patches'. It has strained small rings, and hollows about 5 Å deep.", "its_form_here": "These are the values of another form of the surface, 0.02 eV below the prepared one in r²SCAN+rVV10, to which it relaxed once a molecule was taken off.", "slab's_band_edges_from_the_vacuum_eV": {"r²SCAN+rVV10": {"highest_filled": -7.92, "lowest_empty": -1.73}, "HSE06-D3(BJ)": {"highest_filled": -8.86, "lowest_empty": -1.55}}}}, "precursor_on_the_clean_surfaces": {"TiN(100)": {"cell": "1.16 nm², 104 atoms before the gas, 3×3 k-points and 540 eV", "whole_molecule": {"held_by": "1 bond between its Al and the face's N and 1 bond between its O and the face's Ti", "shortest_distances_Å": {"its Al to the face's N": 1.91, "its O to the face's Ti": 2.1}, "its_most_stretched_bond": "Al–O, by 6%", "bader_charge_of_the_bound_molecule_e": 0.01, "binding_energy_eV": {"r²SCAN+rVV10": -2.89, "rev-vdW-DF2": -2.44, "optB88-vdW": -2.65, "spread": "0.45 eV (16%)"}, "vibrations": "calculated", "desorption": {"log10_prefactor_per_second_at_250_C": 20.4, "log10_rate_constant_per_second": {"r²SCAN+rVV10": [-13.1, -6.7, -2.3], "rev-vdW-DF2": [-7.7, -2.3, 1.3], "optB88-vdW": [-10.1, -4.3, -0.3], "spread": [5.4, 4.4, 3.6]}}}, "fastest_reaction_by_r²SCAN+rVV10_at_250_C": {"equation": "AlMe₂(OiPr) → C₅H₁₂AlO* + H*, by C–H scission, on the face's metal atoms", "doubts": ["Some of these results are doubtful; see the notes after them."], "sort": "scission of one of its C–H bonds on the face's metal atoms", "lengths_at_its_top_Å": {"C–H, parting": 1.8}, "bader_charge_of_the_gas's_atoms_at_its_end_e": -0.92, "barrier_eV": {"r²SCAN+rVV10": 1.94, "rev-vdW-DF2": 1.92, "optB88-vdW": 1.93, "spread": "0.02 eV (1%)"}, "reaction_energy_eV": {"r²SCAN+rVV10": -1.82, "rev-vdW-DF2": -1.21, "optB88-vdW": -1.5, "spread": "0.61 eV (34%)"}, "vibrations": "calculated", "log10_prefactor_per_second_at_250_C": 12.6, "notes_on_the_results": {"doubts": ["By r²SCAN+rVV10 at 250 °C its H could return within a second, so its rate holds only if that H is carried off."]}}, "log10_rate_of_the_fastest_reaction_per_site_per_second": {"rev-vdW-DF2": [-8.6, -4.5, -1.8], "optB88-vdW": [-8.7, -4.7, -1.9]}, "other_reactions": [{"equation": "AlMe₂(OiPr) → C₅H₁₂AlO* + H*, by C–H scission, with the H going to the face's N", "r²SCAN+rVV10": {"reaction_energy_eV": -1.63}, "notes_on_the_results": {"doubts": ["At 250 °C its product mostly falls back."]}}, {"equation": "AlMe₂(OiPr) → AlMe(OiPr)* + Me*", "r²SCAN+rVV10": {"reaction_energy_eV": -1.51}, "notes_on_the_results": {"doubts": ["At 250 °C its product mostly falls back."]}}, {"equation": "AlMe₂(OiPr) → AlMe₂* + OiPr*", "r²SCAN+rVV10": {"reaction_energy_eV": -1.39}, "notes_on_the_results": {"doubts": ["At 250 °C its product mostly falls back."]}}]}, "SiO₂": {"cell": "1.45 nm², 101 atoms before the gas, 1×1 k-points and 540 eV", "whole_molecule": {"held_by": "1 bond between its Al and the face's O and 1 hydrogen bond between its O and the face's H", "shortest_distances_Å": {"its Al to the face's O": 1.99, "its O to the face's H": 1.37}, "its_most_stretched_bond": "Al–O, by 5%", "bader_charge_of_the_bound_molecule_e": 0.12, "binding_energy_eV": {"r²SCAN+rVV10": -1.82, "rev-vdW-DF2": -1.62, "optB88-vdW": -1.93, "HSE06-D3(BJ)": -1.81, "ωB97M-V": -1.75, "spread": "0.31 eV (17%)"}, "vibrations": "calculated", "desorption": {"log10_prefactor_per_second_at_250_C": 20.6, "log10_rate_constant_per_second": {"r²SCAN+rVV10": [-0.5, 3.6, 6.3], "rev-vdW-DF2": [2.0, 5.5, 7.9], "optB88-vdW": [-1.8, 2.5, 5.4], "HSE06-D3(BJ)": [-0.4, 3.6, 6.3], "ωB97M-V": [0.4, 4.2, 6.9], "spread": [3.8, 3.0, 2.5]}}}, "fastest_reaction_by_r²SCAN+rVV10_at_250_C": {"equation": "O–H* + AlMe₂(OiPr) → O–AlMe₂* + iPrOH", "doubts": ["Some of these results are doubtful; see the notes after them."], "sort": "exchange of its OiPr with the face's O–H", "reaction_energy_with_the_by_product_in_the_gas_eV": {"r²SCAN+rVV10": -1.16, "rev-vdW-DF2": -0.99, "optB88-vdW": -1.08, "HSE06-D3(BJ)": -1.17, "ωB97M-V": -1.14, "spread": "0.18 eV (16%)"}, "desorption_barrier_of_the_by_product_eV": {"r²SCAN+rVV10": 0.92, "rev-vdW-DF2": 0.85, "optB88-vdW": 0.93, "HSE06-D3(BJ)": 0.87, "ωB97M-V": 0.87, "spread": "0.08 eV (9%)"}, "vibrations": "calculated", "notes_on_the_results": {"doubts": ["No barrier was found on the path to its product, so its rate is an upper limit."]}}, "log10_rate_of_the_fastest_reaction_per_site_per_second": {"r²SCAN+rVV10": [4.4, 4.3, 4.3], "rev-vdW-DF2": [4.4, 4.3, 4.3], "optB88-vdW": [4.4, 4.3, 4.3], "HSE06-D3(BJ)": [4.4, 4.3, 4.3], "ωB97M-V": [4.4, 4.3, 4.3], "spread": [0.0, 0.0, 0.0]}, "other_reactions": [{"equation": "O–H* + AlMe₂(OiPr) → O–AlMe(OiPr)* + CH₄", "r²SCAN+rVV10": {"reaction_energy_with_the_by_product_in_the_gas_eV": -3.22}}, {"equation": "AlMe₂(OiPr) → AlC₄H₁₀O* + CH₃*", "r²SCAN+rVV10": {"reaction_energy_eV": -2.13}}]}}, "comparison": {"about": "These are calculated steps on ideal slabs, and no forecast of whether or where a film grows, even where the methods agree. A rule that we built on such steps called 22 of 50 published cases of selective deposition rightly (44%), where always saying “no selectivity” gets 25. What follows comes from the same states as the rates above. The precursor's uptake is how often an empty site gains it for at least a second. Where the bound molecule stays that long, every collision is assumed to count, less any that a calculated saddle before that state turns back. Otherwise it's the collisions times the chance of its likeliest reaction that leaves its central atom there. It has a range where a product can fall back or carry that atom off, or where the whole molecule, if it ignored its neighbours, would fill most sites but leaves within a second, as the further step that uses that state up takes a second or no time. Where r²SCAN+rVV10 has a by-product leave within that second, its calculated exit is the further step, and gives no range.", "log10_of_the_precursor's_uptake_on_TiN(100)_over_that_on_SiO₂": {"r²SCAN+rVV10": [0.0, 0.0, 0.0], "rev-vdW-DF2": [0.0, 0.0, "-3.1 to 0.0"], "optB88-vdW": [0.0, 0.0, 0.0], "spread": [0.0, 0.0, 3.1]}, "at_250_C": "By r²SCAN+rVV10, on TiN(100) the precursor binds by 2.9 eV and stays, and is assumed to be taken up at every collision, which is an upper limit, as any barrier on its way in is left out. On SiO₂ the precursor is taken up by reacting (O–H* + AlMe₂(OiPr) → O–AlMe₂* + iPrOH), at about 10^4 s⁻¹. On SiO₂ DFT didn't search for a barrier on the way to that path's start, so the rate may be too high. Its calculated uptake is within tenfold on the two by all 3 methods. It's over 1 s⁻¹ on both by all 3 methods."}, "run_times": {"about": "Measured hours of all the calculations that this pair draws on, most of which other records share. A card is a GPU.", "programs": ["dft", "dft", "PET-MAD-S 1.6.0", "simple-dftd3 1.7"], "r²SCAN+rVV10": {"core_hours": 762.11}, "rev-vdW-DF2": {"core_hours": 58.53}, "optB88-vdW": {"core_hours": 53.71}, "HSE06-D3(BJ)": {"core_hours": 10.38, "card_hours": 0.03}, "ωB97M-V": {"core_hours": 27.28, "card_hours": 0.06}, "searches, and other runs": {"core_hours": 236.52, "card_hours": 0.08}}}